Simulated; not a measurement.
{"formula": "WMo2Se6", "space_group": "P3m1", "property": "band gap", "method": {"name": "HSE06, without phonons or spin–orbit coupling, but for the values that name the coupling", "program": "dft", "known_error": "In our tests on 150 semiconductors to which it gave 1 to 4 eV, HSE06 missed the measured gap by 0.3 eV on average, and was up to about 1 eV too narrow in ionic ones."}, "notes": ["HSE06's band edges were sought on its k-mesh, at points where the ground state's bands lie at or near their edges, and where its own levels pointed to a narrower gap. So a place that symmetry doesn't fix is usually taken from those bands, and is only rough.", "The change that spin–orbit coupling makes to the gap is from HSE06 made self-consistent with it.", "In our tests on 16 gaps under 4 eV, HSE06 with the coupling was 0.2 eV narrower than measured on average, and it can be 1 eV narrower in an ionic crystal.", "Coordinates of k are in the reciprocal axes of the conventional cell."], "values": {"band_gap_eV": 1.49, "gap_type": "indirect", "valence_top_at": "A", "conduction_bottom_at": "near k = (0.18, 0.18, 0)", "least_direct_gap_eV": 1.69, "least_direct_gap_at": "H", "band_gap_with_spin_orbit_eV": 1.31, "least_direct_gap_with_spin_orbit_eV": 1.37}, "structure": {"cell": {"a": 3.303, "c": 20.275}, "sites": [["W", "1a", 0, 0, 0], ["Mo", "1a", 0, 0, 0.3535], ["Mo", "1b", "1/3", "2/3", 0.6765], ["Se", "1a", 0, 0, 0.5947], ["Se", "1a", 0, 0, 0.7583], ["Se", "1b", "1/3", "2/3", 0.0821], ["Se", "1b", "1/3", "2/3", 0.2718], ["Se", "1b", "1/3", "2/3", 0.4353], ["Se", "1b", "1/3", "2/3", 0.9179]], "relaxed_in": "r²SCAN+rVV10", "starting_structure": "a calculated one from the Alexandria database"}, "ground_state": {"method": "r²SCAN+rVV10", "program": "dft", "energy_above_hull_meV_per_atom": 9, "band_gap_eV": 1.08, "band_gap_with_spin_orbit_eV": 1.02, "magnetic_order": "none"}, "run_times": {"this_property": ["HSE06 single point with band energies, 2 runs (9 atoms, bands at 3 k-points): 20 s (25 k-points) and 68 s (144 k-points) on 16 vCPUs (AMD EPYC).", "HSE06+SOC single point with band energies (9 atoms, 25 k-points, bands at 3 k-points): 2.6 min on 16 vCPUs (AMD EPYC).", "Together these used 65 vCPU-minutes."]}}